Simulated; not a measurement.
{"formula": "TlInSe2", "space_group": "I4/mcm", "property": "orbital make-up of the electronic states", "method": {"name": "r²SCAN+rVV10, with Löwdin's projections of the states", "program": "our DFT code", "known_error": "In our tests on 61 crystals, our DFT code and VASP agreed within 0.05 eV on a centre and 1 point on a share nine times in ten, but another choice of orbitals often changes a share by 10 to 60% of itself, and typically moves a centre by 0.1 eV, or by 0.3 for an early metal's d and 0.7 for a metal's p."}, "notes": ["Our DFT code projects the states on free atoms' orbitals, made orthogonal by Löwdin's method, and our own script averages over energy, so counts and shares are approximate.", "A shell's centre is the mean energy of the middle 80% of its filled states, over all its element's atoms, and its marks are the means around their 10% and 90% points. Its count includes its share of the bonds, so a formally empty shell has one too.", "Energies are from the valence-band top, and states are counted down to −17 eV. A shell may have gaps between its marks, so its centre is a mean and needn't be a level. Weight in a distant band can pull a mark far out, and the centre too.", "The shares of the highest filled and the lowest empty state are means over any states that are degenerate with them. Those within 0.3 eV can differ, since a flatter band nearby can outweigh that state.", "The rest of the states lies in shells that aren't named, such as most elements' outer s, or in no orbital, as between the atoms.", "These states are calculated without spin–orbit coupling, which would split In 5p, Se 4p and Tl 6p.", "The remaining notes are on the crystal's structure and ground state.", "Without spin–orbit coupling, a narrow gap in r²SCAN+rVV10 of a compound of Sb, Te, Hg or Tl can be too wide as well as too narrow.", "With spin–orbit coupling a gap in r²SCAN+rVV10 is usually too narrow, so it needn't be nearer the real one than the gap without."], "values": {"filled_shells": {"Tl 6s": {"electrons_per_atom": 1.8, "centre_eV": -4.7, "lower_mark_eV": -6.4, "upper_mark_eV": -1.3}, "Tl 6p": {"electrons_per_atom": 1.0, "centre_eV": null, "lower_mark_eV": null, "upper_mark_eV": -1.6}, "In 5s": {"electrons_per_atom": 1.0, "centre_eV": -6.11, "lower_mark_eV": -12.5, "upper_mark_eV": -4.0}, "In 5p": {"electrons_per_atom": 1.6, "centre_eV": null, "lower_mark_eV": null, "upper_mark_eV": -1.9}, "Se 4p": {"electrons_per_atom": 4.5, "centre_eV": -2.43, "lower_mark_eV": -5.4, "upper_mark_eV": -1.1}}, "shares_within_0.3_eV_of_the_valence_band_top_percent": {"Se 4p": 70, "Tl 6s": 27, "Tl 6p": 2, "the rest": 1}, "shares_within_0.3_eV_of_the_conduction_band_bottom_percent": {"Tl 6p": 73, "Se 4p": 6, "In 5p": 5, "In 5s": 2, "Tl 6s": 1, "the rest": 14}, "shares_of_the_highest_filled_state_percent": {"Se 4p": 71, "Tl 6s": 28, "the rest": 1}, "shares_of_the_lowest_empty_state_percent": {"Tl 6p": 78, "In 5p": 5, "Se 4p": 1, "the rest": 16}}, "structure": {"cell": {"a": 8.06, "c": 6.858}, "sites": [["Tl", "4a", 0, 0, 0.25], ["In", "4b", 0, 0.5, 0.25], ["Se", "8h", 0.1736, 0.6736, 0]], "relaxed_in": "r²SCAN+rVV10", "starting_structure": "a measured one from the Crystallography Open Database"}, "ground_state": {"method": "r²SCAN+rVV10", "program": "our DFT code", "energy_above_hull_meV_per_atom": 0, "magnetic_order": "none"}, "notes_on_the_results": {"notes": ["Part of Tl 6p lies far down, among the s bands, which pull its lower mark down to −12.8 eV, and can pull its centre too, which comes out at −4.46 eV, so neither is given as a value.", "Part of In 5p lies far down, among the s bands, which pull its lower mark down to −12.9 eV, and can pull its centre too, which comes out at −5.66 eV, so neither is given as a value."]}, "run_times": {"this_property": ["Our DFT code, r²SCAN+rVV10 single point with density of states (8 atoms, 6×6×6 k-mesh, 11×11×11 k-mesh for the density of states): 16 s on 16 vCPUs (AMD EPYC)."]}}